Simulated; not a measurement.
{"formula": "Cs2IrCl6", "space_group": "Fm-3m", "property": "band gap", "method": {"name": "HSE06, without phonons or spin–orbit coupling", "program": "The DFT code (and the DFT code for the ground state's spin–orbit coupling)", "known_error": "In our one test on a magnet of a 4d or 5d metal HSE06's gap was about 2 eV wider than the measured one, and in 44 magnetic insulators of 3d metals it missed by 0.7 eV on average."}, "notes": ["The least direct gap is taken within one spin.", "HSE06 with spin–orbit coupling isn't set up here for magnets.", "Spin–orbit coupling, which is left out, may change this gap.", "An atomic sphere holds only a third to three quarters of a 4d or 5d ion's spin.", "The remaining notes are on the crystal's structure and ground state.", "The ground state's two gaps alone don't show whether spin–orbit coupling has inverted the bands.", "The magnetic orders were compared without spin–orbit coupling, which is strong on Ir, and can change which is lowest.", "r²SCAN+rVV10 can choose the wrong magnetic order, or give one to a crystal that really has none."], "caution": "The crystal's structure or ground state is in some doubt; see the notes after the results.", "structure": {"cell": {"a": 10.111}, "sites": [["Cs", "8c", 0.25, 0.25, 0.25], ["Ir", "4a", 0, 0, 0], ["Cl", "24e", 0.231, 0, 0]], "relaxed_in": "r²SCAN+rVV10", "starting_structure": "a calculated one from the Materials Project"}, "values": {"band_gap_eV": 1.29, "gap_type": "indirect", "valence_top_at": "X", "conduction_bottom_at": "L", "least_direct_gap_eV": 1.44, "least_direct_gap_at": "L", "band_gap_with_spin_orbit_eV": null, "sizes_of_the_largest_moments_within_atomic_spheres_μB": {"Ir": 0.62}}, "ground_state": {"method": "r²SCAN+rVV10", "program": "The DFT code, and the DFT code for spin–orbit coupling, in r²SCAN's locally collinear form", "energy_above_hull_meV_per_atom": 0, "band_gap_eV": 0.12, "band_gap_with_spin_orbit_eV": 0.36, "magnetic_order": "ferromagnetic", "kind_of_order_is_decided_in_this_method": false}, "notes_on_the_results": {"notes": ["Both edges belong to the minority spin.", "The remaining notes are on the crystal's structure and ground state.", "A distortion to a lower symmetry strains the crystal by up to 0.3%, which is averaged out in the structure that is given.", "Spin–orbit coupling takes the ground state's largest spin moment from 0.56 to 0.14 μB.", "The two runs' gaps are 0.36 eV with the coupling and 0.14 eV without it. The gap with the coupling is given as it stands, so its difference from the ground state's own gap includes the change of PAW data.", "With spin–orbit coupling, Ir's spin density can point many ways within each atom, and r²SCAN has no unique form for that. The run with it takes the locally collinear form, which follows the spin's direction at each point. The gap and Ir's spin can depend strongly on that choice, and on the code. The projected form, which is the DFT code's default and takes only the spin along one axis, tends to give narrower gaps, and the multicollinear form wider ones. None is known to be the most accurate."]}, "run_times": {"this_property": ["HSE06 single point with band energies, 2 runs (9 atoms, 3×3×3 k-mesh, bands at 3 k-points, spin-polarised): 23 to 26 s each on 16 vCPUs (AMD EPYC)."]}}